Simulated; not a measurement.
{"formula": "Pd12SnSb3", "space_group": "P4/mmm", "property": "optical response and colour of a metal", "method": {"name": "r²SCAN", "program": "dft", "known_error": "In our tests on 21 metals, its reflectance near 633 nm missed the measured one by 4 percentage points in the median, but by 19 to 28 in copper, TiN and AuAl₂, and in an earlier test by 38 in VN."}, "notes": ["The spectrum is that of independent particles, without local fields or spin–orbit coupling. The free electrons' damping isn't calculated, but taken as 0.1 eV. The transitions between bands are smeared by 0.1 eV, and their lifetimes, which would smooth peaks and dips, are left out.", "A reflectance is a flat surface's at normal incidence, and the colour is that of its mirror reflection in daylight. They and ε are means over polarisations. The film is free-standing and has that mean ε, and the sunlight is AM1.5G. The sphere is far smaller than the wavelength, and a value for a range is a mean over photon energy.", "The lowest plasmon is taken as the first energy at which ε₁ rises through zero with an ε₂ under 2, or under 5 if that zero is sharp. The strongest peak of energy loss can lie far higher. Over 8 eV ε₁ often grazes zero, so the plasmon can be many eV wide, and another zero could have counted. Its energy hasn't been tested against measurement."], "structure": {"cell": {"a": 4.018, "c": 16.052}, "sites": [["Pd", "1a", 0, 0, 0], ["Pd", "1b", 0, 0, 0.5], ["Pd", "2g", 0, 0, 0.2503], ["Pd", "4i", 0, 0.5, 0.1246], ["Pd", "4i", 0, 0.5, 0.3747], ["Sn", "1c", 0.5, 0.5, 0], ["Sb", "1d", 0.5, 0.5, 0.5], ["Sb", "2h", 0.5, 0.5, 0.2487]], "relaxed_in": "r²SCAN", "starting_structure": "a calculated one from the Alexandria database"}, "values": {"unscreened_plasma_energy_of_free_electrons_eV": 3.88, "least_unscreened_plasma_energy_over_polarisations_eV": 3.48, "polarisation_of_plasmon_and_onset": "across c", "lowest_plasmon_eV": 13.93, "interband_onset_eV": null, "reflectance_percent": {"450 nm": 62, "550 nm": 66, "633 nm": 66, "650 nm": 66}, "permittivity_at_633_nm": {"ε1": -7.7, "ε2": 36}, "interband_ε2": {"0.5 eV": 47, "0.75 eV": 17, "1 eV": 20, "1.25 eV": 29, "1.5 eV": 40, "2 eV": 34, "3 eV": 12, "5 eV": 6.9}, "plasmonic_quality_−ε1/ε2_at_633_nm": 0.21, "colour_CIELAB": {"L*": 85, "a*": 1, "b*": 4, "C*": 4}, "sunlight_absorbed_by_an_opaque_piece_percent": 38, "daylight_through_a_10_nm_film_percent": 17, "width_of_hyperbolic_range_eV": 0.0, "absorption_of_a_small_sphere_in_water_um2_per_um3": {"400 to 700 nm": 14, "700 to 1350 nm": 3.5}, "mean_interband_ε2_from_800_to_2500_nm": 27}, "ground_state": {"method": "r²SCAN", "program": "dft", "energy_above_hull_meV_per_atom": 55, "magnetic_order": "none"}, "notes_on_the_results": {"notes": ["The free electrons' plasma energy is 3.88 eV (4.1 across c and 3.5 along c). The plasmon is given for light polarised across c, where the crystal conducts best. That polarisation's ε₁ first rises through zero at 0.88 eV, but with an ε₂ of 19 that is too damped to count as a plasmon. The lowest zero that is sharp, or has little loss, is the plasmon at 13.93 eV.", "Up to 8 eV, the mean ε₂ of the transitions between bands has local peaks of 40 at 1.6 eV and 7.9 at 4.7 eV. For light polarised across c, the ε₂ of the transitions between bands is already over 1 at 0.3 eV, the lowest energy that is looked at, so no onset is given. A clear window, in which it stays under 1 just above the plasmon, is looked for only where the plasmon lies under 5 eV.", "Between 0.5 and 5 eV, a small sphere of it in water absorbs with its most prominent peak at 3.84 eV, where its cross-section for each volume is 59 μm² per μm³ and ε is −1.8 + 6.4i. The sphere's plasmon needs ε₁ near −3.5 and a small ε₂."]}, "run_times": {"this_property": ["r²SCAN single point with independent-particle optics (16 atoms, 256 k-points, 128-point k-mesh for the optics, 281 bands, k·p interpolation between the k-points): 6.0 min on 4 vCPUs (Intel Xeon)."]}}